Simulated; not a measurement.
{"formula": "Np2AsH2Se", "space_group": "P-3m1", "property": "orbital make-up of the electronic states", "method": {"name": "r²SCAN, with Löwdin's projections of the states", "program": "our DFT code", "known_error": "In our tests on 61 crystals, our DFT code and VASP agreed within 0.05 eV on a centre and 1 point on a share nine times in ten, but another choice of orbitals often changes a share by 10 to 60% of itself, and typically moves a centre by 0.1 eV, or by 0.3 for an early metal's d and 0.7 for a metal's p."}, "notes": ["Our DFT code projects the states on free atoms' orbitals, made orthogonal by Löwdin's method, and our own script averages over energy, so counts and shares are approximate.", "A shell's centre is the mean energy of the middle 80% of its filled states, over all its element's atoms, and its marks are the means around their 10% and 90% points. Its count includes its share of the bonds, so a formally empty shell has one too.", "Energies are from the Fermi level, and states are counted down to −12 eV, or −17 for Np 6d, As 4s, As 4p and Se 4p. A shell may have gaps between its marks, so its centre is a mean and needn't be a level. Weight in a distant band can pull a mark far out, and the centre too.", "In reality the 5f states of Np are much changed by spin–orbit coupling and by correlation, which are left out, so their figures are only a rough guide.", "Densities of states are of both spins, and are converged to about 5%, except beside narrow peaks and in dips. Those at the Fermi level are averaged over about 0.1 eV, so beside a steep edge they take in its tail.", "The rest of the states lies in shells that aren't named, such as most elements' outer s, or in no orbital, as between the atoms. Most metals' empty p shells aren't projected on, so their neighbours' counts and shares take in part of that weight.", "The d shell of Np is wide enough to take in part of the neighbours' states, so its weight in the filled states and at the Fermi level can be too high.", "These states are calculated without spin–orbit coupling, which would split Se 4p.", "The remaining notes are on the crystal's structure and ground state.", "A partly filled 5f shell has several states in r²SCAN, and a calculation can end in one that is up to 0.1 eV per atom above the lowest, with another gap and another ranking of the magnetic orders. In our tests, r²SCAN's volumes for metals with moments on uranium, plutonium or americium ran from 6% too small to 15% too large.", "The ground state's moments on neptunium are the spins alone, without the orbital moments that spin–orbit coupling brings. The real moments on neptunium, and their order, may be quite different, and in many such metals they vanish.", "DFT can miss strong correlation in the 5f bands of neptunium, so the real states at the Fermi level may be quite different.", "r²SCAN can give a metal moments that are too large, or that the real one lacks, and can choose the wrong order."], "caution": "The crystal's structure or ground state is in some doubt; see the notes after the results.", "structure": {"cell": {"a": 3.923, "c": 7.831}, "sites": [["Np", "2d", "1/3", "2/3", 0.2445], ["As", "1a", 0, 0, 0], ["H", "2d", "1/3", "2/3", 0.7462], ["Se", "1b", 0, 0, 0.5]], "relaxed_in": "r²SCAN", "starting_structure": "a calculated one from the Alexandria database"}, "values": {"filled_shells": {"Np 6d": {"electrons_per_atom": 2.3, "centre_eV": null, "lower_mark_eV": null, "upper_mark_eV": -1.3}, "Np 5f": {"electrons_per_atom": 4.1, "centre_eV": -0.7, "lower_mark_eV": -1.9, "upper_mark_eV": -0.3}, "As 4s": {"electrons_per_atom": 1.4, "centre_eV": -10.11, "lower_mark_eV": -10.4, "upper_mark_eV": -9.1}, "As 4p": {"electrons_per_atom": 3.5, "centre_eV": -1.93, "lower_mark_eV": -3.7, "upper_mark_eV": -1.1}, "H 1s": {"electrons_per_atom": 1.0, "centre_eV": -3.64, "lower_mark_eV": -5.2, "upper_mark_eV": -1.6}, "Se 4p": {"electrons_per_atom": 4.3, "centre_eV": -3.09, "lower_mark_eV": -4.8, "upper_mark_eV": -1.8}}, "states_at_the_fermi_level_per_eV_per_atom": 0.62, "mean_states_per_eV_per_atom_in_ranges_from_the_fermi_level": {"−1.5 to 0 eV": 0.96, "−0.3 to 0 eV": 0.63, "0 to 0.3 eV": 0.47, "0 to 1.5 eV": 0.39}, "shares_at_the_fermi_level_percent": {"Np 5f": 74, "Np 6d": 8, "As 4p": 8, "Se 4p": 7, "H 1s": 1, "the rest": 1}, "states_at_the_fermi_level_per_eV_per_atom_of_its_element": {"Np 6d": 0.16, "Np 5f": 1.37, "As 4s": 0.008, "As 4p": 0.3, "H 1s": 0.015, "Se 4p": 0.26}}, "ground_state": {"method": "r²SCAN", "program": "our DFT code", "energy_above_hull_meV_per_atom": 0, "magnetic_order": "ferromagnetic", "kind_of_order_is_decided_in_this_method": false}, "notes_on_the_results": {"notes": ["Part of Np 6d lies far down, among the s bands, which pull its lower mark down to −9.3 eV, and can pull its centre too, which comes out at −3.50 eV, so neither is given as a value.", "Within 1.5 eV of the Fermi level the density of states, per eV and atom and averaged over about 0.1 eV, is highest (2.20) at −0.55 eV. It stays above half of that from −0.83 to −0.38 eV. Within 1.5 eV of the Fermi level it is lowest (0.010) at +0.60 eV.", "The remaining notes are on the crystal's structure and ground state.", "The magnetic order is undecided, since an order that lay near or below parallel spins in rougher runs has no final run on this structure."]}, "run_times": {"this_property": ["Our DFT code, r²SCAN single point with density of states, with its SCF unconverged (24 atoms, 150 k-points, 900-point k-mesh for the density of states, spin-polarised): 17 min on 16 vCPUs (Intel Xeon).", "Our DFT code, r²SCAN single point with density of states (24 atoms, 150 k-points, 900-point k-mesh for the density of states, spin-polarised): 45 min on 32 vCPUs (Intel Xeon).", "Together these used 28 vCPU-hours."]}}